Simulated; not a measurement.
{"formula": "Y2Rh4Ge3Sb", "space_group": "P-4m2", "property": "plasma frequency and Fermi velocity", "method": {"name": "r²SCAN", "program": "The DFT code and BoltzTraP2 26.3.1", "known_error": "In our tests on 28 metals, its plasma frequencies missed the measured ones by 13% in the median and were mostly too high, most of all in the magnets Fe and FeSn, at 1.7 and 2.6 times the measured."}, "notes": ["BoltzTraP2 interpolated the bands from 276 irreducible k-points. The sums over the Fermi surface are at 300 K, without spin–orbit coupling. The plasma frequency is Drude's, unscreened. All electrons are taken to have one mean free path λ, which isn't calculated. Correlations that make electrons heavier are left out."], "values": {"plasma_frequency_eV": 3.97, "rms_fermi_velocity_1e5_m_per_s": 5.19, "resistivity_times_mean_free_path_1e-16_ohm_m2": 16.8, "lowest_plasma_frequency_eV": 2.73, "highest_plasma_frequency_eV": 4.46, "resistivity_times_mean_free_path_along_best_axis_1e-16_ohm_m2": 13.4, "resistivity_times_mean_free_path_along_worst_axis_1e-16_ohm_m2": 34.9}, "structure": {"cell": {"a": 4.211, "c": 10.312}, "sites": [["Y", "2g", 0, 0.5, 0.242], ["Rh", "1a", 0, 0, 0], ["Rh", "1b", 0.5, 0.5, 0], ["Rh", "2g", 0, 0.5, 0.6396], ["Ge", "1c", 0.5, 0.5, 0.5], ["Ge", "2g", 0, 0.5, 0.8731], ["Sb", "1d", 0, 0, 0.5]], "relaxed_in": "r²SCAN", "starting_structure": "a calculated one from the Alexandria database"}, "ground_state": {"method": "r²SCAN", "program": "dft", "energy_above_hull_meV_per_atom": 85, "magnetic_order": "none"}, "notes_on_the_results": {"notes": ["The plasma frequency is 4.46 eV in the ab plane and 2.73 along c, with a root mean square of 3.97. On their own k-mesh, these sums have 0.41 states per eV and atom at the Fermi level.", "The resistivity times λ is 13.4 × 10⁻¹⁶ Ω m² in the ab plane and 34.9 along c, with a harmonic mean of 16.8."]}, "run_times": {"this_property": ["r²SCAN single point with band energies (10 atoms, 256 k-points, bands at 50 k-points): 34 s on 4 vCPUs (Intel Xeon).", "r²SCAN single point with band energies, 4 runs (10 atoms, 256 k-points): from 14 s (bands at 126 k-points) to 16 s (bands at 320 k-points) on 16 vCPUs (AMD EPYC), summing to 60 s.", "BoltzTraP2, band interpolation and Boltzmann transport, 3 runs (10 atoms, 6 bands): from 3 s (50 irreducible k-points) to 5 s (276 irreducible k-points) on 4 vCPUs (AMD EPYC), summing to 12 s.", "Together these used 19 vCPU-minutes."]}}